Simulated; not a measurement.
{"formula": "CaH2At2", "space_group": "C2/m", "property": "spin–orbit splittings at the band edges", "method": {"name": "r²SCAN with spin–orbit coupling", "program": "dft", "known_error": "In our tests on 11 semiconductors with no atom heavier than tellurium, r²SCAN's split-off energies were typically 5% under the measured ones (in Carrier and Wei, arXiv:cond-mat/0403409), while its gaps are usually too narrow, and its spin splittings have had only one test against measurement (Sakano et al., arXiv:1205.3005)."}, "notes": ["The bands, and so the gap, were made self-consistent with spin–orbit coupling, with no atom moved.", "The crystal has an inversion, which with time reversal keeps every level twofold, so no band's spins are split.", "Coordinates of k are in the reciprocal axes of the conventional cell.", "The remaining notes are on the crystal's structure and ground state.", "Nearly all the compounds of At from which the hull is built are copies of like elements' compounds, so a missing competing phase is likelier than usual.", "Spin–orbit coupling, left out unless a result names it, is strong in At. In our r²SCAN tests it raised four astatides' formation energies by 0.2 eV per At atom, lowered KAtF₄'s by as much, and narrowed the astatides' gaps by up to 0.9 eV.", "The gap in r²SCAN+rVV10 is typically 20 to 30% too narrow, by our tests.", "With spin–orbit coupling a gap in r²SCAN+rVV10 is usually too narrow, so it needn't be nearer the real one than the gap without."], "structure": {"cell": {"a": 7.887, "b": 4.565, "c": 8.885, "beta": 90.34}, "sites": [["Ca", "2a", 0, 0, 0], ["H", "4i", 0.0424, 0, 0.5187], ["At", "4i", 0.3325, 0, 0.7899]], "relaxed_in": "r²SCAN+rVV10", "starting_structure": "a guess, made by putting other elements into another crystal's structure, with its cell estimated from like compounds, by learned potentials and a fit to DFT's volumes"}, "values": {"r²SCAN_gap_without_the_coupling_eV": 3.81, "r²SCAN_gap_with_the_coupling_eV": 2.89, "valence_top_at": "Γ", "conduction_bottom_at": "zone-boundary point k = (1, 0, −0.5)", "valence_spin_splitting_meV": 0, "valence_spin_splitting_coefficient_α_eV_Å": 0, "conduction_spin_splitting_meV": 0, "conduction_spin_splitting_coefficient_α_eV_Å": 0}, "ground_state": {"method": "r²SCAN+rVV10", "program": "dft", "energy_above_hull_meV_per_atom": 19, "magnetic_order": "none"}, "notes_on_the_results": {"notes": ["Without the coupling, neither edge is a threefold level that lies clear of the other bands, so no split-off energy is given.", "The remaining notes are on the crystal's structure and ground state.", "The crystal's relaxation began in space group P-1 with 5 atoms in the primitive cell, and ended within 0.03 Å of the higher symmetry of space group C2/m."]}, "run_times": {"this_property": ["r²SCAN single point, 2 runs (5 atoms): 10 s (60 k-points) and 31 s (256 k-points) on 4 vCPUs (Intel Xeon).", "r²SCAN single point with band energies, 2 runs (5 atoms, 60 k-points): 16 s (bands at 51 k-points) and 38 s (bands at 226 k-points) on 4 vCPUs (Intel Xeon).", "r²SCAN+SOC single point with band energies (5 atoms, 60 k-points, with a search for the band edges over many further k-points): 77 s on 16 vCPUs (AMD EPYC).", "Together these used 27 vCPU-minutes."]}}